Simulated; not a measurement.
{"formula": "Sr3Ag", "space_group": "Cmcm", "property": "relaxed structure and formation energy", "method": {"name": "r²SCAN", "program": "dft", "known_error": "On layered and molecular crystals in our tests, it missed measured formation enthalpies by 0.09 eV per atom on average, and without dispersion forces made volumes 4% too large. Its competing phases and elements may have used any of our builds. Put on one zero, their energies agreed within 0.13 meV per atom in nine of ten, but about one magnetic run in fifty ended in another state."}, "notes": ["A learned potential took the relaxation's first steps, and DFT finished it. No distortion of lower symmetry was looked for, except any that an order of spins or orbitals brings, so the crystal may be unstable against one.", "The hull is built from a list of measured and predicted phases of these elements, in the same method. Most of those were relaxed by a learned potential and then loosely by DFT, which in a few left the potential's cell as it was.", "In our tests the cohesive energies of 22 transition metals missed by 0.4 eV per atom on average, and a compound carries its elements' errors in proportion.", "The states at the Fermi level are averaged over about 0.1 eV.", "A label such as Sr1 counts that element's sites, in the structure's order.", "The formation energy is relative to fcc Sr (ferromagnetic in r²SCAN, unlike the real metal; the moments lower that metal by about 8 meV per Sr atom) and fcc Ag."], "caution": "Some of these results are doubtful; see the notes after them.", "values": {"formation_energy_eV_per_atom": -0.142, "energy_above_hull_meV_per_atom": 6, "cohesive_energy_eV_per_atom": 2.21, "band_gap_eV": 0.0, "states_at_fermi_level_per_eV_per_atom": 1.03, "unenhanced_sommerfeld_coefficient_mJ_per_K2_per_mol_of_atoms": 2.43, "density_g_per_cm3": 3.56, "volume_Å3_per_atom": 43.25, "magnetic_order": "ferromagnetic", "kind_of_order_is_decided_in_this_method": false, "net_moment_μB_per_formula_unit": 0.14, "dimensions_of_bonding": 2, "is_polar": false, "nearest_neighbours_Å": {"Sr–Ag": 3.28}, "neighbours": {"Sr1": "2 Ag at 3.28 Å (85° apart) and 4 Sr at 4.20 Å", "Sr2": "3 Ag (2 at 3.35 and 1 at 3.78 Å, the nearest two 83° apart) and 5 Sr (1 at 3.96, 2 at 4.07 and 2 at 4.20 Å)", "Ag": "8 Sr (2 at 3.28, 4 at 3.35 and 2 at 3.78 Å)"}, "lowest_mixture_of_other_formulas": [{"formula": "Sr5Ag2", "space_group": "C2/c", "share_of_atoms": 0.875, "formation_energy_eV_per_atom": -0.168, "structure_is_from": "Alexandria"}, {"formula": "Sr", "share_of_atoms": 0.125}], "energy_above_that_mixture_meV_per_atom": 6}, "structure": {"cell": {"a": 4.417, "b": 14.405, "c": 10.877}, "sites": [["Sr", "4c", 0, 0.081, 0.25], ["Sr", "8f", 0, 0.3569, 0.0677], ["Ag", "4c", 0, 0.7494, 0.25]], "relaxed_in": "r²SCAN", "before_relaxation": {"source": "a calculated one from the Alexandria database", "space_group": "Cmcm", "cell": {"a": 4.426, "b": 14.35, "c": 10.807}, "sites": [["Sr", "4c", 0, 0.0757, 0.25], ["Sr", "8f", 0, 0.3567, 0.0649], ["Ag", "4c", 0, 0.748, 0.25]]}}, "notes_on_the_results": {"notes": ["The strongest bonds, judged by their lengths, form layers, and the shortest contact between those is Sr–Sr at 4.38 Å.", "Another structure of this formula, one from Alexandria in space group Pnma, lies 5 meV per atom below the crystal. That structure has a formation energy of −0.147 eV per atom and 42.9 Å³ per atom, and is listed with 16 atoms in its primitive cell. On its own mesh of k-points, that structure's gap is zero in r²SCAN.", "The magnetic order is undecided, since a rougher run with opposed spins, which are slight within the atomic spheres, ended near or below parallel spins and wasn't followed up. DFT often gives a metal weak moments that the real one lacks, so this one's may not be real.", "The Sr–Sr contact of 4.38 Å isn't counted as a bond, but is at most 5% longer than the bonds in Sr metal, so the crystal's bonding may well be three-dimensional after all."]}, "run_times": {"relaxation_and_ground_state": ["The learned potential PET-MAD, first guess at the structure, which DFT may not use (8 atoms): 11 s on 4 vCPUs (AMD EPYC).", "r²SCAN single point, 8 runs (8 atoms): from 9 s (96 k-points, light settings) to 1.7 min (96 k-points, spin-polarised, light settings) on 4 vCPUs (AMD EPYC), summing to 7.5 min.", "r²SCAN single point, 2 runs (16 atoms, 48 k-points, spin-polarised, light settings): 47 to 77 s each on 16 vCPUs (AMD EPYC).", "r²SCAN relaxation, 3 runs (8 atoms): from 12 s (288 k-points, 4 steps) to 80 s (288 k-points, spin-polarised, 5 steps) on 16 vCPUs (AMD EPYC), summing to 1.8 min.", "r²SCAN single point with band energies (8 atoms, 288 k-points, bands at 140 k-points, spin-polarised): 41 s on 16 vCPUs (AMD EPYC).", "Together these used 1.7 vCPU-hours."]}}